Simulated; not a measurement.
{"formula": "MgZnPdF6", "space_group": "P-31c", "property": "vacancy", "of": {"defect": "F vacancy", "charge": 0}, "method": {"name": "r²SCAN supercell, relaxed in a fixed cell", "program": "dft", "known_error": "In 25 pure metals the vacancy's energy was 0.3 eV from the measured one on average and up to 1.1 eV off, and five vacancies other than O's in compounds with a gap were 0.2 to 1.1 eV too low; no alloy or metallic compound was checked, and of magnetic compounds only two oxides, whose O vacancies were 0.3 and 0.9 eV too high."}, "notes": ["It is in an antiferromagnetic supercell of 72 atoms that repeats every 10.4 Å.", "In the compound the chemical potential of F is at most its element's, and wherever it is lower, the vacancy costs less by as much.", "Only the neutral defect was calculated, though in a crystal with a gap a charged one may cost less.", "The remaining notes are on the crystal's structure and ground state.", "r²SCAN can choose the wrong magnetic order, or give one to a crystal that really has none."], "caution": "The crystal's structure or ground state is in some doubt; see the notes after the results.", "values": {"formation_energy_with_its_atom_put_in_its_element_eV": 4.35, "the_same_with_no_atom_moved_eV": 4.9, "element_as": "F₂ molecules", "change_of_net_moment_muB": 1.0}, "structure": {"cell": {"a": 5.219, "c": 9.154}, "sites": [["Mg", "2c", "1/3", "2/3", 0.25], ["Zn", "2d", "2/3", "1/3", 0.25], ["Pd", "2b", 0, 0, 0], ["F", "12i", 0.0061, 0.3524, 0.1341]], "relaxed_in": "r²SCAN", "starting_structure": "a calculated one from the Alexandria database"}, "ground_state": {"method": "r²SCAN", "program": "dft", "energy_above_hull_meV_per_atom": 30, "magnetic_order": "antiferromagnetic"}, "notes_on_the_results": {"notes": ["Relaxing moves the nearest atoms: 1 Mg by 0.17 Å outwards; 1 Zn by 0.15 Å outwards; 1 Pd by 0.21 Å inwards.", "The crystal's gap in r²SCAN is 2.48 eV, and the vacancy leaves 8.0 electrons in it, about 1.3 eV above the valence band (from 1.0 to 1.6 eV in this cell), and 1.0 electrons in it, about 2.0 eV above the valence band. Its empty levels lie down to about 0.3 eV under the conduction band.", "A learned potential (PET-OMat) gave DFT its first guess, and found no other low minimum by pushing the atoms around this vacancy.", "The remaining notes are on the crystal's structure and ground state.", "Without a U, the gap in r²SCAN of a compound with moments on an open d shell can be several times too narrow."]}, "run_times": {"this_property": ["The learned potential PET-OMat, relaxations of a supercell with a vacancy (71 atoms, 1 defect position): 36 s on 16 vCPUs (Intel Xeon).", "r²SCAN relaxation in a fixed cell, 2 runs (9 k-points, spin-polarised): 51 s (72 atoms, 5 steps) and 91 s (71 atoms, 8 steps) on 16 vCPUs (AMD EPYC).", "r²SCAN single point, 4 runs (spin-polarised): from 14 s (18 atoms, 108 k-points) to 86 s (71 atoms, 3×3×3 k-mesh) on 16 vCPUs (AMD EPYC), summing to 2.9 min.", "r²SCAN single point (18 atoms, 36 k-points, spin-polarised): 11 s on 4 vCPUs (AMD EPYC).", "Together these used 94 vCPU-minutes.", "Its runs, timed or not, include those on the perfect crystal, but not any shared ones behind its element's energy."]}}